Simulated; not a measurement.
{"formula": "Gd2OSe2", "space_group": "Pnma", "property": "refractive index and optical absorption", "method": {"name": "r²SCAN by independent particles, moved to HSE06's gap, without excitons, local fields, phonons or spin–orbit coupling", "program": "dft", "known_error": "We have no test on magnets, and in our tests on 54 other crystals with direct gaps over 1.2 eV, it missed the refractive index measured below the gap by 3% on average."}, "notes": ["In a magnet one shift for all transitions is crude, and those within an ion's own shell, which colour many such crystals, are missing. r²SCAN misplaces the f levels of Gd, so the transitions from or to them are unreliable.", "The onsets share the error of HSE06's gap. In our tests on 150 semiconductors to which it gave 1 to 4 eV, HSE06 missed the measured gap by 0.3 eV on average, and was up to about 1 eV too narrow in ionic ones.", "The remaining notes are on the crystal's structure and ground state.", "The gap in r²SCAN is typically 20 to 30% too narrow, by our tests.", "r²SCAN can choose the wrong magnetic order, or give one to a crystal that really has none."], "structure": {"cell": {"a": 16.209, "b": 3.962, "c": 7.074}, "sites": [["Gd", "4c", 0.0387, 0.25, 0.198], ["Gd", "4c", 0.1609, 0.25, 0.7593], ["O", "4c", 0.0304, 0.25, 0.8726], ["Se", "4c", 0.3196, 0.25, 0.5513], ["Se", "4c", 0.4012, 0.25, 0.0116]], "relaxed_in": "r²SCAN", "starting_structure": "a measured one from the Crystallography Open Database"}, "values": {"refractive_index_at_long_wavelengths": 2.5, "electronic_permittivity": 6.25, "refractive_index_at_589_nm": 2.67, "refractive_index_at_589_nm_by_polarisation": {"along a": 2.53, "along b": 2.73, "along c": 2.75}, "birefringence_at_long_wavelengths": 0.168, "birefringence_at_589_nm": 0.221, "abbe_number": null, "onset_of_direct_absorption_at_1_per_μm_eV": 2.84, "onset_above_band_gap_eV": 0.34, "onset_of_direct_absorption_at_10_per_μm_eV": 3.2, "direct_absorption_at_589_nm_per_μm": 0, "efficiency_of_an_ideal_solar_cell_0.5_μm_thick_by_direct_absorption_percent": 6.4}, "ground_state": {"method": "r²SCAN", "program": "dft", "energy_above_hull_meV_per_atom": 0, "magnetic_order": "antiferromagnetic"}, "notes_on_the_results": {"notes": ["Every transition is moved up by 0.53 eV, which makes the least direct gap 2.50 eV, as in HSE06. That is also its band gap.", "The transition across r²SCAN's least direct gap, at Γ, is forbidden or nearly so: its Kane energy 2|p|²/m is under 0.01 eV. The first transition at that point whose mean Kane energy is 1 eV or more lies 0.49 eV higher.", "Direct absorption that is under 1 per μm, but can still matter in a thick piece, begins at the least direct gap of 2.50 eV.", "Some polarisation reaches 1 per μm at 2.78 eV, and at 2.96 eV all of them do, a spread of 0.18 eV. By axis, it is first reached at 2.96 eV along a, 2.87 eV along b and 2.78 eV along c.", "Up to 10 eV, the mean ε₂, smoothed by 0.1 eV, has a peak of 8.3 at 6.4 eV.", "The mean index rises by 0.1693 from 656 to 486 nm, for an Abbe number of 9.9, which doesn't count, since the crystal absorbs at or near those wavelengths.", "Sunlight (AM1.5G) offers 6.2 mA/cm² above the band gap of 2.50 eV, of which a film 500 nm thick on a mirror, with no reflection at its front, absorbs 3.2. With only the radiative loss of a perfect absorber with that gap, a film's efficiency would be 6.4%.", "The remaining notes are on the crystal's structure and ground state.", "An estimate puts this formula's other structure higher. It rests on a stored DFT result in the DFT code's r²SCAN+rVV10, shifted by a fit to the scale of the DFT code's r²SCAN. Only the shift depends on a structure that a learned potential relaxed."]}, "run_times": {"this_property": ["HSE06 single point with band energies (20 atoms, 18 k-points, bands at 3 k-points, spin-polarised): 2.6 min on 16 vCPUs (AMD EPYC).", "r²SCAN single point with independent-particle optics (20 atoms, 100 k-points, 50-point k-mesh for the optics, 329 bands, k·p interpolation between the k-points, spin-polarised): 2.9 min on 16 vCPUs (AMD EPYC).", "r²SCAN single point with independent-particle optics (20 atoms, 100 k-points, 1 k-point for the optics, 130 empty bands, spin-polarised): 1.7 min on 16 vCPUs (AMD EPYC).", "Together these used 1.9 vCPU-hours."]}}